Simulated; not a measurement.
{"formula": "Rb2Pd3S4", "space_group": "Fddd", "property": "lattice thermal conductivity", "of": {"temperature_K": 300}, "method": {"name": "the phonons' Boltzmann equation with three-phonon, four-phonon and isotope scattering, and wave-like tunnelling between branches, on forces from r²SCAN", "program": "The DFT code, phono3py 4.13 and FourPhonon 1.3, with our own scripts for the force constants", "known_error": "In our test of r²SCAN near 300 K on 44 crystals that are bonded in three dimensions, it lay typically 13% above single crystals' measured values and 50% above polycrystals', and one in ten was off by a factor of 2."}, "notes": ["The crystal is taken as perfectly ordered, and any mixing of its elements on one kind of site, as in a solid solution, would usually lower the conductivity, and greatly if their masses differ widely.", "The conductivity is a mean over directions, for the perfect lattice as it is at 0 K, whether or not that survives to this temperature.", "The force constants were fitted to the forces in 78 randomly displaced supercells, with Born charges found by perturbation theory with r²SCAN.", "The strongest bonds set the cubic forces' share, which says little of a loosely held atom.", "The carriers' medians are weighted by the heat that each mode carries, and that of the free path needn't be the product of the other two. These medians follow whichever modes still carry the heat, so more scattering can raise them.", "The carriers' speed along a direction is only its part that way, and the figures that name no direction are of the mean.", "Branches are counted from the lowest at each wavevector.", "The phonons' mesh has 420 wavevectors, and a listed mode's share of the heat is that of all its equivalent wavevectors together. The modes nearest Γ also stand for the longer waves that the mesh misses, so their shares, and those of the lowest frequencies, depend on the mesh. The four-phonon rates are sampled at random, so the lifetime and share of a mode that is scattered mostly that way can be far off.", "Tunnelling between branches is in the conductivity, and is left out of the shares of the heat and of the medians.", "An element's sites are numbered in the order in which the structure lists them.", "Wavevectors q are in the reciprocal axes of the conventional cell.", "The remaining notes are on the crystal's structure and ground state.", "The gap in r²SCAN is typically 20 to 30% too narrow, by our tests."], "structure": {"origin_choice": 2, "cell": {"a": 6.156, "b": 10.805, "c": 27.037}, "sites": [["Rb", "16g", 0.125, 0.125, 0.5459], ["Pd", "8a", 0.125, 0.125, 0.125], ["Pd", "16g", 0.125, 0.125, 0.3745], ["S", "32h", 0.1215, 0.2909, 0.0682]], "relaxed_in": "r²SCAN", "starting_structure": "a calculated one from the Materials Project"}, "values": {"conductivity_W_per_m_K": 2.0, "conductivity_by_axis_W_per_m_K": {"a": 2.9, "b": 2.8, "c": 0.31}, "isotopically_pure_conductivity_W_per_m_K": 2.0, "conductivity_in_100_nm_grains_W_per_m_K": 1.8, "conductivity_by_axis_within_one_100_nm_grain_W_per_m_K": {"a": 2.5, "b": 2.5, "c": 0.25}, "frequency_below_which_heat_is_carried_in_100_nm_grains_cm-1": {"50%": 90, "90%": 159}, "percent_of_heat_by_the_lowest_three_branches_in_100_nm_grains": 22, "lattice_thermal_diffusivity_mm2_per_s": 1.3, "isochoric_heat_capacity_MJ_per_m3_K": 1.54, "heat_carriers": {"median_free_path_nm": 7.7, "median_speed_km_per_s": 1.7, "median_lifetime_ps": 5.0, "percent_of_heat_capacity_that_carries_half_the_heat": 7.3}, "heat_carriers_along_the_best_direction": {"median_speed_km_per_s": 1.5, "median_lifetime_ps": 4.9, "percent_of_heat_capacity_that_carries_half_the_heat": 4.3}, "heat_carriers_along_the_worst_direction": {"median_speed_km_per_s": 1.1, "median_lifetime_ps": 13, "percent_of_heat_capacity_that_carries_half_the_heat": 0.2}, "frequency_below_which_heat_is_carried_cm-1": {"50%": 88, "90%": 159}, "percent_of_heat_by_frequency_cm-1": {"0 to 20": 7, "20 to 40": 24, "40 to 60": 10, "60 to 80": 3, "80 to 100": 15, "100 to 120": 14, "120 to 140": 12, "140 to 160": 4, "160 to 180": 5, "over 180": 4}, "percent_of_heat_by_branch": {"1": 8, "2": 9, "3": 5, "4": 9, "5": 6, "6": 2, "7 to 54": 59}, "modes_that_carry_the_most_heat": [{"branch": 4, "at": "q = (1/7, 0, 1/3)", "equivalent_wavevectors": 4, "frequency_cm-1": 29, "speed_km_per_s": 3.3, "lifetime_ps": 16, "percent_of_heat": 1.6}, {"branch": 5, "at": "q = (1/7, 1/5, 1/3)", "equivalent_wavevectors": 8, "frequency_cm-1": 36, "speed_km_per_s": 3.1, "lifetime_ps": 11, "percent_of_heat": 1.6}, {"branch": 4, "at": "q = (1/7, 0, 0)", "equivalent_wavevectors": 2, "frequency_cm-1": 28, "speed_km_per_s": 3.5, "lifetime_ps": 19, "percent_of_heat": 1.3}, {"branch": 4, "at": "q = (0, 1/5, 1/3)", "equivalent_wavevectors": 4, "frequency_cm-1": 23, "speed_km_per_s": 3.2, "lifetime_ps": 16, "percent_of_heat": 1.2}, {"branch": 4, "at": "q = (1/7, 1/5, 0)", "equivalent_wavevectors": 4, "frequency_cm-1": 35, "speed_km_per_s": 3.0, "lifetime_ps": 15, "percent_of_heat": 1.1}, {"branch": 5, "at": "q = (1/7, 1/5, 2/3)", "equivalent_wavevectors": 8, "frequency_cm-1": 37, "speed_km_per_s": 2.8, "lifetime_ps": 8.8, "percent_of_heat": 0.8}, {"branch": 3, "at": "q = (0, 0, 1/3)", "equivalent_wavevectors": 2, "frequency_cm-1": 10, "speed_km_per_s": 2.4, "lifetime_ps": 58, "percent_of_heat": 0.8}, {"branch": 3, "at": "q = (0, 1/5, 0)", "equivalent_wavevectors": 2, "frequency_cm-1": 22, "speed_km_per_s": 3.5, "lifetime_ps": 14, "percent_of_heat": 0.7}], "heat_capacity_weighted_anharmonic_linewidth_percent_of_frequency": 1.8, "cubic_forces_at_classical_thermal_displacements_percent_of_harmonic": 21, "four_phonon_percent_of_heat_carrying_phonons_scattering": 18, "tunnelling_percent_of_conductivity": 6}, "ground_state": {"method": "r²SCAN", "program": "dft", "energy_above_hull_meV_per_atom": 0, "magnetic_order": "none"}, "notes_on_the_results": {"notes": ["The conductivity would be 26% higher without four-phonon scattering, and 1% lower in the relaxation-time approximation.", "Our own correction for the longest sound waves, which phono3py's mesh samples poorly, gives 5% of the conductivity.", "The grains' walls are taken to scatter every phonon. The conductivity in grains includes 0.12 W/(m K) of tunnelling, which was calculated again with the walls' scattering added to the modes' widths. The values by axis within one grain include tunnelling.", "Tunnelling isn't calculated again for the mean values without four-phonon scattering and with one isotope of each element, but is held at 0.12 W/(m K).", "By the fitted force constants, the lowest optical mode at Γ is 21 cm⁻¹, moving the atoms mostly along a, with 52% of its kinetic energy on Pd (34% on Pd2 and 17% on Pd1), 28% on Rb and 20% on S; and the lowest mode of the waves that double the cell, at the zone-boundary point q = (0, 0, 1), is 15 cm⁻¹, moving the atoms mostly along a, with 51% of its kinetic energy on Pd (34% on Pd2 and 17% on Pd1), 29% on Rb and 20% on S. Under 40 cm⁻¹ the fit can be off by tens of cm⁻¹, and can hide a weak instability. A mode can be low because its atoms are heavy, so these shares needn't show which atom is held most loosely.", "A separate calculation of its harmonic spectrum, by frozen waves, found no imaginary mode at its own wavevectors."]}, "run_times": {"this_property": ["Drawing of randomly displaced supercells: 1 s on 4 vCPUs (AMD EPYC).", "r²SCAN single point, 80 runs: from 10 s (54 atoms, 2×2×2 k-mesh) to 40 s (90 atoms, 8 k-points) on 16 vCPUs (AMD EPYC), summing to 28 min.", "r²SCAN single point, 2 runs (54 atoms, 3 k-points): 20 to 21 s each on 4 vCPUs (AMD EPYC).", "r²SCAN DFPT permittivity and Born charges with their ground state (18 atoms, 36 k-points, further k-points of its own for the field's response): 35 s on 16 vCPUs (AMD EPYC).", "phono3py and FourPhonon, phonon Boltzmann transport with three-phonon scattering and randomly sampled four-phonon processes, after a fit of force constants to given forces (18 atoms, 420 three-phonon q-points): 4.5 min on 16 vCPUs (AMD EPYC).", "Together these used 8.8 vCPU-hours."]}}